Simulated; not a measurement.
{"formula": "Ta2.875Ru0.125N5", "space_group": "Cmcm", "property": "random alloy", "of": {"alloy": "(Ta1-xRux)3N5", "x": 0.042}, "method": {"name": "r²SCAN on a special quasirandom cell of 64 atoms, at 0 K and without the entropy of mixing; the gap is HSE06's without spin–orbit coupling, from that cell's highest filled level to its lowest empty one", "program": "The DFT code, and icet 4.0 for the arrangement", "known_error": "In our one test on a magnet of a 4d or 5d metal HSE06's gap was about 2 eV wider than the measured one, and in 44 magnetic insulators of 3d metals it missed by 0.7 eV on average."}, "notes": ["The gap is that of one small arrangement, whose outermost levels may lie on a few atoms, so it can differ in a larger cell.", "In our tests two codes' mixing energies differed by up to 1.3 meV per atom, which here would be 0.09 eV in the interaction parameter.", "Without a U, r²SCAN's gap in a compound with moments on an open d shell can be several times too narrow, or missing.", "Spin–orbit coupling is left out, though it is strong on Ru, and can change or remove the moments, and with them the order and any gap.", "The cell holds a single Ru atom, so it shows an isolated impurity and no clusters.", "The distances are means over each shared site's 6 nearest atoms.", "Ru could take 2 kinds of site, and which it prefers wasn't sought.", "The formation energy is relative to bcc Ta, hcp Ru and N₂ molecules."], "caution": "Some of these results are doubtful; see the notes after them.", "structure": {"cell": {"a": 3.876, "b": 10.238, "c": 10.281}, "sites": [[{"Ta": 0.958, "Ru": 0.042}, "4c", 0, 0.1973, 0.25], [{"Ta": 0.958, "Ru": 0.042}, "8f", 0, 0.1335, 0.5598], ["N", "4c", 0, 0.7635, 0.25], ["N", "8f", 0, 0.047, 0.1189], ["N", "8f", 0, 0.3084, 0.0737]], "relaxed_in": "r²SCAN", "starting_structure": "one between the relaxed Ta3N5 and Ru3N5, both begun in the structure of Ta3N5, which is a measured one from the Crystallography Open Database"}, "values": {"band_gap_eV": 1.52, "mixing_energy_meV_per_atom": 18.5, "interaction_parameter_eV_per_shared_site": 1.233, "formation_energy_eV_per_atom": -1.179, "net_spin_moment_μB_per_atom": 0.05, "mean_sizes_of_spin_moments_in_atomic_spheres_μB": {"Ru": 1.39}, "density_g_per_cm3": 9.82, "volume_Å3_per_atom": 12.75, "volume_above_vegards_law_percent": 0.1, "mean_nearest_neighbour_distances_Å": {"Ta–N": 2.09, "Ru–N": 2.06}}, "ground_state": {"method": "r²SCAN", "program": "dft", "energy_above_hull_meV_per_atom": 42}, "notes_on_the_results": {"notes": ["Among measured and predicted phases the hull is of Ta3N5 (Cmcm), solid N2 (Pa-3) and Ru, and lies 24 meV per atom below the end members in this structure, from which the mixing energy is taken.", "Neither end member was found to have moments, and the cell was started with parallel spins on Ru. Another cell, which was started without spin, gave a mixing energy of 25.5 meV per atom, at x = 0.0417. No other start was tried, so a lower state may exist.", "One atom has most of the cell's spin, so the net moment is an isolated impurity's, and tells of no order.", "The structure is the supercell's average, in Ta3N5's symmetry, and the atoms lie up to 0.05 Å from its sites. A learned potential took the relaxation's first steps, and DFT finished it."]}, "run_times": {"this_property": ["r²SCAN single point, 3 runs (16 atoms): from 6 s (30 k-points) to 12 s (180 k-points) on 4 vCPUs (Intel Xeon), summing to 26 s.", "r²SCAN relaxation (16 atoms, 48 k-points, 7 steps): 10 s on 4 vCPUs (AMD EPYC 9R45).", "r²SCAN single point with band energies, 3 runs (16 atoms, 48 k-points): from 4 s (bands at 7 k-points) to 9 s (bands at 82 k-points) on 4 vCPUs, summing to 19 s.", "r²SCAN+SOC single point with band energies (16 atoms, 30 k-points, bands at 13 k-points): 34 s on 4 vCPUs (Intel Xeon Platinum 8488C).", "The learned potential PET-MAD, first guess at the structure, which DFT may not use (16 atoms): 11 s on 4 vCPUs (Intel Xeon).", "r²SCAN single point, 4 runs (16 atoms): from 6 s (180 k-points, light settings) to 10 s (80 k-points, spin-polarised) on 4 vCPUs (AMD EPYC), summing to 31 s.", "r²SCAN single point, 14 runs: from 5 s (16 atoms, 180 k-points, spin-polarised, light settings) to 4.8 min (64 atoms, 120 k-points, spin-polarised) on 16 vCPUs, summing to 9.7 min.", "r²SCAN relaxation, 6 runs: from 4 s (16 atoms, 80 k-points, 5 steps) to 6.2 min (64 atoms, 60 k-points, spin-polarised, 6 steps) on 16 vCPUs, summing to 9.8 min.", "r²SCAN single point with band energies, 4 runs: from 8 s (16 atoms, 288 k-points, bands at 240 k-points) to 17 min (64 atoms, 120 k-points, bands at 59 k-points, spin-polarised) on 16 vCPUs, summing to 41 min.", "The learned potential PET-OMat, relaxations of the shaken end members, with the choice of their supercell (64 atoms): 27 s on 4 vCPUs (AMD EPYC).", "icet and the learned potential PET-OMat, search for a special quasirandom structure, and its relaxation to start DFT from (64 atoms): 33 s on 4 vCPUs (AMD EPYC).", "HSE06 single point with band energies (64 atoms, 8 k-points, bands at 3 k-points, spin-polarised): 4.4 min on 32 vCPUs (Intel Xeon).", "Together these used 19 vCPU-hours.", "Of these, the runs added for a random alloy's supercell (methods run: r²SCAN, a learned potential, HSE06) used 19 vCPU-hours.", "A calculation may also rest on runs that weren't added for it.", "Its runs, timed or not, include those on its pure end members."]}}